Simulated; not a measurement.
{"formula": "Ba2MnInTe5", "space_group": "Cmc2_1", "property": "Bader charges", "method": {"name": "r²SCAN+rVV10, with Bader's analysis of the density", "program": "our DFT code", "known_error": "In our tests on over 100 crystals, our DFT code's and VASP's mean charges of an element differed by 0.01 e in the median, and by about 0.3 e at most, in perchlorates, where our DFT code's match a calculation with all the electrons."}, "notes": ["Sites are numbered by element in the order of the structure's list, and are given only where an element's atoms differ by 0.05 e or more.", "A Bader charge is not an oxidation state: in a salt it's usually smaller, and in an alloy it also counts how the atoms share the space.", "Our own script averages the atoms' charges, and gives any maximum of the density on a bond between two like atoms of a non-metal or metalloid to those atoms.", "Electrons between the atoms, as in an electride, count as an atom's unless the density has a maximum there.", "The values leave out spin–orbit coupling.", "The remaining notes are on the crystal's structure and ground state.", "r²SCAN+rVV10 can give a metal moments that are too large, or that the real one lacks, and can choose the wrong order."], "structure": {"cell": {"a": 4.431, "b": 20.87, "c": 13.639}, "sites": [["Ba", "4a", 0, 0.1169, 0], ["Ba", "4a", 0, 0.1241, 0.3787], ["Mn", "4a", 0, 0.2294, 0.6587], ["In", "4a", 0, 0.4341, 0.2315], ["Te", "4a", 0, 0.043, 0.6144], ["Te", "4a", 0, 0.2833, 0.0286], ["Te", "4a", 0, 0.3006, 0.2881], ["Te", "4a", 0, 0.3584, 0.6867], ["Te", "4a", 0, 0.4957, 0.4085]], "relaxed_in": "r²SCAN+rVV10", "starting_structure": "a calculated one from the Alexandria database"}, "values": {"mean_charges_e": {"Ba": 1.4, "Mn": 0.99, "In": 0.79, "Te": -0.91}, "charges_of_unlike_sites_e": {"Te1": -0.7, "Te2": -0.93, "Te3": -0.8, "Te4": -1.16, "Te5": -0.98}, "mean_basin_volumes_Å3": {"Ba": 28.7, "Mn": 15.4, "In": 23.1, "Te": 43.9}}, "ground_state": {"method": "r²SCAN+rVV10", "program": "our DFT code", "energy_above_hull_meV_per_atom": 71, "magnetic_order": "ferromagnetic"}, "run_times": {"this_property": ["Our DFT code, r²SCAN+rVV10 single point with Bader charges (18 atoms, 144 k-points, spin-polarised): 2.5 min on 16 vCPUs (AMD EPYC)."]}}